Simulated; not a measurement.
{"formula": "BaBiO3", "space_group": "Fm-3m", "property": "vacancy", "of": {"defect": "Ba vacancy", "charge": 0}, "method": {"name": "r²SCAN supercell, relaxed in a fixed cell", "program": "dft", "known_error": "In 25 pure metals the vacancy's energy was 0.3 eV from the measured one on average and up to 1.1 eV off; no alloy or metallic compound was checked, and of magnetic compounds only two oxides, whose O vacancies were 0.3 and 0.9 eV too high."}, "notes": ["The values leave out spin–orbit coupling."], "caution": "The crystal's structure or ground state is in some doubt; see the notes after the results.", "structure": {"cell": {"a": 8.742}, "sites": [["Ba", "8c", 0.25, 0.25, 0.25], ["Bi", "4a", 0, 0, 0], ["Bi", "4b", 0.5, 0.5, 0.5], ["O", "24e", 0.2418, 0, 0]], "relaxed_in": "r²SCAN", "starting_structure": "a calculated one from the Materials Project"}, "values": {"formation_energy_with_its_atom_put_in_its_element_eV": null, "element_as": null, "change_of_net_moment_muB": null}, "ground_state": {"method": "r²SCAN", "program": "dft", "energy_above_hull_meV_per_atom": 21, "magnetic_order": "none"}, "notes_on_the_results": {"notes": ["Its energy isn't settled. The crystal itself has a lower form, into which the defect lets it relax. With the atom put back, the supercell of 60 atoms relaxes to 20 meV per atom under the crystal, or 1.23 eV in all. There O has moved furthest, by 0.44 Å, and to within 0.1 Å the space group is C2/m. In a supercell of 60 atoms that repeats every 10.7 Å, the calculation gave 6.84 eV for the vacancy, against bcc Ba (space group Im-3m). The vacancy is set against the supercell relaxed without it, which lies 1.23 eV under the undistorted crystal. A lone vacancy's energy in this crystal may be very different, so nothing here counts as a value. A learned potential (PET-OMat) finds the crystal itself ready to distort, as DFT does, so DFT started from the undistorted crystal. Other minima weren't looked for, and one may be lower.", "The remaining notes are on the crystal's structure and ground state.", "The crystal lies 21 meV per atom above another structure of this formula, a measured one (COD 2100570) in space group C2/m.", "The ground state's bands, in r²SCAN, touch or overlap only slightly, and that functional can close a real gap."]}, "run_times": {"this_property": ["The learned potential PET-OMat, relaxations of a supercell with a vacancy (59 atoms, 1 defect position): 83 s on 16 vCPUs (AMD EPYC).", "r²SCAN relaxation in a fixed cell, 2 runs (3×3×3 k-mesh): 75 s (60 atoms, 7 steps) and 89 s (59 atoms, 10 steps) on 16 vCPUs (AMD EPYC).", "r²SCAN single point, 3 runs: from 41 s (10 atoms, 960 k-points) to 2.8 min (60 atoms, 160 k-points) on 16 vCPUs (AMD EPYC), summing to 6.1 min.", "r²SCAN single point (10 atoms, 162 k-points): 14 s on 4 vCPUs (AMD EPYC).", "Together these used 2.7 vCPU-hours.", "Its runs, timed or not, include those on the perfect crystal, but not any shared ones behind its element's energy."]}}